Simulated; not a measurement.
{"formula": "LaGeBO5", "space_group": "P3_1", "property": "orbital make-up of the electronic states", "method": {"name": "r²SCAN, with Löwdin's projections of the states", "program": "our DFT code", "known_error": "In our tests on 61 crystals, our DFT code and VASP agreed within 0.05 eV on a centre and 1 point on a share nine times in ten, but another choice of orbitals often changes a share by 10 to 60% of itself, and typically moves a centre by 0.1 eV, or by 0.3 for an early metal's d and 0.7 for a metal's p."}, "notes": ["Our DFT code projects the states on free atoms' orbitals, made orthogonal by Löwdin's method, and our own script averages over energy, so counts and shares are approximate.", "A shell's centre is the mean energy of the middle 80% of its filled states, over all its element's atoms, and its marks are the means around their 10% and 90% points. Its count includes its share of the bonds, so a formally empty shell has one too.", "What a shell has below the lowest energy that is counted, as in the 2s bands of N, O and F, is left out, so its count can be short.", "Energies are from the valence-band top, and states are counted down to −12 eV, or −17 for Ge 4s. A shell may have gaps between its marks, so its centre is a mean and needn't be a level. Weight in a distant band can pull a mark far out, and the centre too.", "The shares of the highest filled and the lowest empty state are means over any states that are degenerate with them. Those within 0.3 eV can differ, since a flatter band nearby can outweigh that state.", "The rest of the states lies in shells that aren't named, such as most elements' outer s, or in no orbital, as between the atoms. At the lowest empty state it is so large that the named shells are a poor description. Most metals' empty p shells aren't projected on, so their neighbours' counts and shares take in part of that weight.", "The d shell of La is wide enough to take in part of the neighbours' states, so its weight in the filled states can be too high.", "The f shell of La is empty in the free atom, so its count is mixed in from other states, and its weight in the filled states depends much on the projection.", "r²SCAN puts the empty f levels of La too low, so their share of the lowest empty states can be too high.", "The remaining notes are on the crystal's structure and ground state.", "The gap in r²SCAN is typically 20 to 30% too narrow, by our tests."], "structure": {"cell": {"a": 7.016, "c": 6.867}, "sites": [["La", "3a", 0.0017, 0.4119, 0], ["Ge", "3a", 0.4207, 0.0059, 0.167], ["B", "3a", 0.0143, 0.8991, 0.9736], ["O", "3a", 0.0137, 0.057, 0.1101], ["O", "3a", 0.1395, 0.6126, 0.6729], ["O", "3a", 0.1549, 0.3479, 0.3452], ["O", "3a", 0.3268, 0.142, 0.3256], ["O", "3a", 0.5478, 0.3897, 0.6564]], "relaxed_in": "r²SCAN", "starting_structure": "a measured one from the Crystallography Open Database"}, "values": {"filled_shells": {"La 5d": {"electrons_per_atom": 1.0, "centre_eV": -2.69, "lower_mark_eV": -5.3, "upper_mark_eV": -1.1}, "La 4f": {"electrons_per_atom": 0.2, "centre_eV": -1.79, "lower_mark_eV": -4.4, "upper_mark_eV": -0.7}, "Ge 4s": {"electrons_per_atom": 0.6, "centre_eV": -7.12, "lower_mark_eV": -9.2, "upper_mark_eV": -4.4}, "Ge 4p": {"electrons_per_atom": 1.0, "centre_eV": -4.04, "lower_mark_eV": -6.5, "upper_mark_eV": -2.0}, "B 2p": {"electrons_per_atom": 1.0, "centre_eV": -5.58, "lower_mark_eV": -7.5, "upper_mark_eV": -2.9}, "O 2p": {"electrons_per_atom": 4.9, "centre_eV": -2.59, "lower_mark_eV": -6.5, "upper_mark_eV": -0.8}}, "shares_within_0.3_eV_of_the_valence_band_top_percent": {"O 2p": 96, "B 2p": 1, "La 5d": 1, "the rest": 2}, "shares_within_0.3_eV_of_the_conduction_band_bottom_percent": {"La 4f": 35, "Ge 4s": 12, "O 2p": 9, "La 5d": 5, "Ge 4p": 2, "B 2p": 1, "the rest": 37}, "shares_of_the_highest_filled_state_percent": {"O 2p": 97, "La 5d": 1, "B 2p": 1, "the rest": 1}, "shares_of_the_lowest_empty_state_percent": {"Ge 4s": 16, "O 2p": 11, "La 4f": 9, "La 5d": 4, "Ge 4p": 1, "B 2p": 1, "the rest": 58}}, "ground_state": {"method": "r²SCAN", "program": "our DFT code", "energy_above_hull_meV_per_atom": 0, "magnetic_order": "none"}, "run_times": {"this_property": ["Our DFT code, r²SCAN single point with density of states (24 atoms, 4×4×4 k-mesh, 648-point k-mesh for the density of states): 90 s on 16 vCPUs (AMD EPYC)."]}}